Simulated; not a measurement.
{"formula": "Cd2Zn2Te3Se", "space_group": "C2", "property": "lattice thermal conductivity", "of": {"temperature_K": 600}, "method": {"name": "the phonons' Boltzmann equation with three-phonon, four-phonon and isotope scattering, and wave-like tunnelling between branches, on forces from r²SCAN+rVV10", "program": "The DFT code, phono3py 4.13 and FourPhonon 1.3, with our own scripts for the force constants", "known_error": "In our tests near 300 K, some in PBEsol, crystals that were too anharmonic for this method or had imaginary modes came out at 0.3 to 4 times the measured value."}, "notes": ["Cd and Zn are ordered here on sites with like surroundings, over which a real sample may mix them at random. The conductivity is the ordered model's. Scattering by disorder is left out, so the disordered alloy's may be several times lower, above all where it mixes unlike masses.", "An element's sites are numbered in the order in which the structure lists them.", "Wavevectors q are in the reciprocal axes of the conventional cell.", "The values leave out spin–orbit coupling.", "The remaining notes are on the crystal's structure and ground state.", "The gap in r²SCAN+rVV10 is typically 20 to 30% too narrow, by our tests.", "With spin–orbit coupling a gap in r²SCAN+rVV10 is usually too narrow, so it needn't be nearer the real one than the gap without."], "caution": "Some of these results are doubtful; see the notes after them.", "structure": {"cell": {"a": 13.68, "b": 6.223, "c": 6.215, "beta": 116.54}, "sites": [["Cd", "4c", 0.1208, 0, 0.8609], ["Zn", "4c", 0.12, 0.4766, 0.3829], ["Te", "2a", 0, 0.711, 0], ["Te", "4c", 0.2501, 0.2364, 0.2751], ["Se", "2b", 0, 0.2624, 0.5]], "relaxed_in": "r²SCAN+rVV10", "starting_structure": "a calculated one from the Open Quantum Materials Database"}, "values": {"conductivity_W_per_m_K": null}, "ground_state": {"method": "r²SCAN+rVV10", "program": "dft", "energy_above_hull_meV_per_atom": 23, "magnetic_order": "none"}, "notes_on_the_results": {"notes": ["The conductivity isn't settled, since in displacements as large as thermal motion's at 600 K the cubic forces are 32.1% of the harmonic ones, and we trust force constants of the lattice at rest only up to 30%. Its phonons' widths are on average 4.2% of their frequencies. The fitted force constants give no imaginary phonon.", "The solution itself came to 2.02 W/(m K), as a mean over directions. That and the figures below may be far off, and count as no values. In our tests, crystals that were too anharmonic mostly came out at 0.4 to 0.9 times their measured conductivities, but CuI at 4 times. The force constants were fitted to the forces in 178 randomly displaced supercells, with Born charges found by perturbation theory with r²SCAN.", "By direction, the solution came to 1.97 W/(m K) along a, 2.02 along b and 2.06 along c.", "The heat capacity is 1.39 MJ/(m³ K). In displacements as large as classical thermal motion's, the cubic forces are 32% of the harmonic ones. The strongest bonds set that figure, which says little of a loosely held atom. Over all the modes, most of which carry little heat, the phonons' widths are on average 4.2% of their frequencies, and would be 2.3% without four-phonon scattering. Four-phonon collisions make 29% of the scattering of those that carry the heat.", "Half of the heat is carried by phonons below 26 cm⁻¹, and nine tenths below 77, in a spectrum that reaches 217. Half is carried by free paths of over 52 nm, in modes that hold 0.63% of the heat capacity. Half is carried by phonons that are faster than 1.9 km/s, and half by those that live longer than 24 ps. These medians follow whichever modes still carry the heat, so more scattering can raise them.", "By frequency, in steps of 10 cm⁻¹ from zero, the shares of the heat are 6, 31, 23, 15, 5, 4, 3, 3, 3 and 2%, with 5% above 100. By branch, counted from the lowest at each wavevector, the first 6 carry 28, 27, 21, 2, 3 and 2%, and the other 18 together 17%.", "These are the 8 modes with the largest shares of the heat on this mesh of 1,210 wavevectors, each with its number of equivalent wavevectors, its frequency, speed and lifetime, and their joint share: branch 3 at q = (0, 0, 1/11), ×2, 20 cm⁻¹, 3.6 km/s, 75 ps, 2.7%; branch 3 at q = (0, 1/11, 0), ×2, 17 cm⁻¹, 3.4 km/s, 88 ps, 2.7%; branch 3 at q = (1/5, 0, 0), ×2, 18 cm⁻¹, 3.3 km/s, 77 ps, 2.3%; branch 3 at q = (1/5, 0, −1/11), ×2, 20 cm⁻¹, 3.5 km/s, 63 ps, 2.2%; branch 2 at q = (1/5, 1/11, −1/11), ×4, 14 cm⁻¹, 2.2 km/s, 85 ps, 2.0%; branch 3 at q = (1/5, 1/11, 0), ×4, 27 cm⁻¹, 3.5 km/s, 32 ps, 1.9%; branch 1 at q = (1/5, 0, −1/11), ×2, 9 cm⁻¹, 2.0 km/s, 160 ps, 1.8%; branch 2 at q = (0, 1/11, 1/11), ×4, 14 cm⁻¹, 2.3 km/s, 70 ps, 1.8%. The modes nearest Γ also stand for the longer waves that the mesh misses, so their shares, and those of the lowest frequencies, depend on the mesh. The four-phonon rates are sampled at random, so the lifetime and share of a mode that is scattered mostly that way can be far off.", "It would be 47% higher without four-phonon scattering, the same with one isotope of each element, and 1% lower by relaxation times, which treat every collision as resisting the flow. Tunnelling between modes gives 6% of it, or 0.12 W/(m K), which is left out of the shares of the heat above. Our own correction for the longest sound waves, which phono3py's mesh samples poorly, gives 13% of the conductivity. In grains of 100 nm, whose walls scatter every phonon, it is 1.30 W/(m K), or 64% as much. Of the heat in those grains, tunnelling aside, half is carried below 33 cm⁻¹ and nine tenths below 93, and the lowest three branches carry 63%. With the bulk crystal's tunnelling, the conductivity within such a grain is 1.25 W/(m K) along a, 1.32 along b and 1.33 along c. Tunnelling isn't calculated again for the mean values without four-phonon scattering, with one isotope of each element and in grains, but is held at 0.12 W/(m K).", "By the fitted force constants, the lowest optical mode at Γ is 42 cm⁻¹, with 49% of its kinetic energy on Cd, 36% on Te (23% on Te2 and 13% on Te1) and 10% on Zn; and the lowest mode of the waves that double the cell, at q = (1/2, 1/2, 1/2), is 33 cm⁻¹, with 48% of its kinetic energy on Te (37% on Te2 and 11% on Te1) and 44% on Cd. Under 40 cm⁻¹ the fit can be off by tens of cm⁻¹, and can hide a weak instability.", "At 600 K its phonons are strongly damped. Heat then also shifts their frequencies, which is left out, and can change the value by a third or more.", "A separate calculation of its harmonic spectrum, by frozen waves, found no imaginary mode at its own wavevectors."]}, "run_times": {"this_property": ["Drawing of randomly displaced supercells: 2 s on 4 vCPUs (AMD EPYC).", "r²SCAN+rVV10 single point, 158 runs: from 8 s (32 atoms, 9 k-points) to 45 s (40 atoms, 9 k-points) on 16 vCPUs (AMD EPYC), summing to 41 min.", "r²SCAN+rVV10 single point, 24 runs (24 atoms, 9 k-points): 25 to 42 s each on 4 vCPUs (AMD EPYC), summing to 13 min.", "r²SCAN DFPT permittivity and Born charges with their ground state (8 atoms, 96 k-points, 320-point k-mesh for the density and further k-points of its own for the field's response): 99 s on 16 vCPUs (AMD EPYC).", "phono3py and FourPhonon, phonon Boltzmann transport with three-phonon scattering and randomly sampled four-phonon processes, after a fit of force constants to given forces (8 atoms, 1,210 three-phonon q-points): 5.3 min on 16 vCPUs (Intel Xeon).", "Together these used 14 vCPU-hours."]}}